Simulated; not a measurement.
{"formula": "C19H14N2", "space_group": "P-1", "property": "band gap", "method": {"name": "HSE06, without phonons or spin–orbit coupling, but for the values that name the coupling", "program": "dft", "known_error": ""}, "notes": ["HSE06's band edges were sought on its k-mesh, at points where the ground state's bands lie at or near their edges, and where its own levels pointed to a narrower gap. So a place that symmetry doesn't fix is usually taken from those bands, and is only rough.", "Coordinates of k are in the reciprocal axes of the conventional cell."], "structure": {"cell": {"a": 7.908, "b": 9.691, "c": 9.774, "alpha": 63.08, "beta": 84.7, "gamma": 86.44}, "sites": [["C", "2i", 0.0127, 0.3007, 0.2187], ["C", "2i", 0.0595, 0.8099, 0.1694], ["C", "2i", 0.0612, 0.7458, 0.3295], ["C", "2i", 0.0778, 0.1576, 0.3212], ["C", "2i", 0.0832, 0.2034, 0.8953], ["C", "2i", 0.082, 0.329, 0.5763], ["C", "2i", 0.1133, 0.4303, 0.1591], ["C", "2i", 0.2095, 0.7531, 0.3976], ["C", "2i", 0.2239, 0.3415, 0.6424], ["C", "2i", 0.2262, 0.2801, 0.8024], ["C", "2i", 0.2418, 0.1467, 0.3668], ["C", "2i", 0.2795, 0.4202, 0.2016], ["C", "2i", 0.3414, 0.2771, 0.3087], ["C", "2i", 0.3584, 0.93, 0.7868], ["C", "2i", 0.3774, 0.2951, 0.8715], ["C", "2i", 0.3849, 0.5597, 0.1316], ["C", "2i", 0.4247, 0.8045, 0.931], ["C", "2i", 0.4304, 0.1765, 0.0089], ["C", "2i", 0.4727, 0.429, 0.8], ["H", "2i", 0.0008, 0.0554, 0.3657], ["H", "2i", 0.0645, 0.5416, 0.0787], ["H", "2i", 0.0818, 0.1585, 1.0191], ["H", "2i", 0.0805, 0.3763, 0.4527], ["H", "2i", 0.1153, 0.6887, 0.8173], ["H", "2i", 0.1711, 0.8662, 0.0972], ["H", "2i", 0.2359, 0.9753, 0.813], ["H", "2i", 0.2934, 0.0357, 0.4462], ["H", "2i", 0.3359, 0.3963, 0.5693], ["H", "2i", 0.3357, 0.8832, 0.7076], ["H", "2i", 0.3618, 0.0694, 0.0685], ["H", "2i", 0.4452, 0.0261, 0.7291], ["H", "2i", 0.4347, 0.5237, 0.6936], ["H", "2i", 0.4683, 0.2661, 0.3459], ["N", "2i", 0.3308, 0.7569, 0.4537], ["N", "2i", 0.3355, 0.6749, -0.0006]], "relaxed_in": "r²SCAN+rVV10", "starting_structure": "a measured one from the Crystallography Open Database"}, "values": {"band_gap_eV": 3.41, "gap_type": "indirect", "valence_top_at": "zone-boundary point k = (0.5, 0, 0.5)", "conduction_bottom_at": "zone-boundary point k = (0, 0.5, 0)", "least_direct_gap_eV": 3.48, "least_direct_gap_at": "near k = (0.05, 0.04, −0.15)", "band_gap_with_spin_orbit_eV": 3.41}, "ground_state": {"method": "r²SCAN+rVV10", "program": "dft", "energy_above_hull_meV_per_atom": 187, "band_gap_eV": 2.76, "magnetic_order": "none"}, "notes_on_the_results": {"notes": ["Spin–orbit coupling doesn't change the gap in r²SCAN on this structure, and so is taken not to change HSE06's.", "The remaining notes are on the crystal's structure and ground state.", "Its volume ends 5% smaller than in the measured structure from which it began. The calculation leaves out thermal and zero-point expansion."]}, "run_times": {"this_property": ["HSE06 single point with band energies (70 atoms, 18 k-points, bands at 8 k-points): 82 s on 32 vCPUs (Intel Xeon).", "r²SCAN single point, 2 runs (70 atoms): 10 s (18 k-points) and 32 s (64 k-points) on 16 vCPUs.", "r²SCAN single point with band energies, 3 runs (70 atoms, 18 k-points): from 17 s (bands at 64 k-points) to 30 s (bands at 38 k-points) on 16 vCPUs, summing to 65 s.", "r²SCAN+SOC single point with band energies (70 atoms, 18 k-points, with a search for the band edges over many further k-points): 38 s on 16 vCPUs (Intel Xeon).", "Together these used 82 vCPU-minutes.", "Of these, the runs added for a study of the band edges with spin–orbit coupling (methods run: r²SCAN, r²SCAN+SOC) used 39 vCPU-minutes.", "A calculation may also rest on runs that weren't added for it."]}}